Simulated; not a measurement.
{"formula": "KThO(AsO4)", "space_group": "C2/c", "property": "relaxed structure and formation energy", "method": {"name": "r²SCAN", "program": "our DFT code", "known_error": "On oxides and halides in our tests, it missed measured formation enthalpies by 0.07 eV per atom and volumes by 1% on average. Its competing phases and elements may have used any of our builds. Put on one zero, their energies agreed within 0.13 meV per atom in nine of ten, but about one magnetic run in fifty ended in another state."}, "notes": ["A learned potential took the relaxation's first steps, and DFT finished it. No distortion of lower symmetry was looked for, except any that an order of spins or orbitals brings, so the crystal may be unstable against one.", "The values with spin–orbit coupling rest on a further run, with no atom moved. All the others leave it out. In our tests on ThN and ThTe, the coupling raised the formation energy by 0.01 eV per atom in our DFT code, but by 0.06 and 0.03 in VASP.", "The hull is built from a list of measured and predicted phases of these elements, in the same method. Most of those were relaxed by a learned potential and then loosely by DFT, which in a few left the potential's cell as it was.", "In our tests the cohesive energies of Th to Cm missed by up to 1 eV per atom.", "A label such as O1 counts that element's sites, in the structure's order.", "The formation energy is relative to bcc K, fcc Th, black As (not its usual form) and O₂ molecules.", "Our list of phases has no other structure of this formula, so none was compared.", "Thorium has no stable isotope, so this crystal is radioactive.", "The gap in r²SCAN is typically 20 to 30% too narrow, by our tests.", "With spin–orbit coupling a gap in r²SCAN is usually too narrow, so it needn't be nearer the real one than the gap without."], "structure": {"cell": {"a": 7.528, "b": 9.937, "c": 8.167, "beta": 114.1}, "sites": [["K", "4e", 0, 0.3341, 0.25], ["Th", "4a", 0, 0, 0], ["As", "4e", 0, 0.6813, 0.25], ["O", "4e", 0, 0.075, 0.25], ["O", "8f", 0.0919, 0.2196, 0.6339], ["O", "8f", 0.173, 0.4206, 0.8949]], "relaxed_in": "r²SCAN", "before_relaxation": {"source": "a calculated one from the Alexandria database", "space_group": "C2/c", "cell": {"a": 7.671, "b": 10.029, "c": 8.25, "beta": 114.47}, "sites": [["K", "4e", 0, 0.332, 0.25], ["Th", "4a", 0, 0, 0], ["As", "4e", 0, 0.6802, 0.25], ["O", "4e", 0, 0.0718, 0.25], ["O", "8f", 0.0868, 0.22, 0.6289], ["O", "8f", 0.1762, 0.4234, 0.8928]]}}, "values": {"formation_energy_eV_per_atom": -2.581, "energy_above_hull_meV_per_atom": 88, "cohesive_energy_eV_per_atom": 5.56, "band_gap_eV": 3.54, "gap_is_direct": true, "least_direct_gap_eV": 3.54, "density_g_per_cm3": 5.07, "volume_Å3_per_atom": 17.43, "magnetic_order": "none", "formation_energy_with_spin_orbit_eV_per_atom": -2.581, "band_gap_with_spin_orbit_eV": 3.41, "least_direct_gap_with_spin_orbit_eV": 3.41, "dimensions_of_bonding": 3, "is_polar": false, "nearest_neighbours_Å": {"As–O": 1.69, "Th–O": 2.17, "K–O": 2.58}, "neighbours": {"K": "7 O at 2.58 to 3.14 Å [2 more O at 3.73 Å]", "Th": "6 O (2 at 2.17, 2 at 2.39 and 2 at 2.41 Å) [ThO₆ octahedron, uneven bonds, angles 86 to 94°]", "As": "4 O (2 at 1.69 and 2 at 1.70 Å) [AsO₄ tetrahedron]", "O1": "2 Th at 2.17 Å (140° apart) and 1 K at 2.58 Å", "O2": "1 As at 1.70 Å, 1 Th at 2.41 Å and 2 K at 2.87 and 3.14 Å", "O3": "1 As at 1.69 Å, 1 Th at 2.39 Å and 1 K at 2.79 Å"}, "shortest_distances_of_other_pairs_Å": {"K–As": 3.45, "K–Th": 3.84}, "lowest_mixture_of_other_formulas": [{"formula": "K2Th(AsO4)2", "space_group": "P2_1/c", "share_of_atoms": 0.812, "formation_energy_eV_per_atom": -2.317, "structure_is_from": "the Materials Project"}, {"formula": "ThO2", "space_group": "Fm-3m", "share_of_atoms": 0.188, "formation_energy_eV_per_atom": -4.194, "structure_is_from": "the Materials Project"}], "energy_above_that_mixture_meV_per_atom": 88}, "notes_on_the_results": {"notes": ["Through its 6 O, Th shares corners with 2 Th (Th–O–Th 140°) and 4 As. Through its 4 O, As shares corners with 4 Th. That count leaves out K.", "No moments survive from a start with parallel spins.", "The band gap is direct, at Γ. The valence bands are as high at the zone-boundary point k = (0.5, 0.5, 0), to within 0.01 eV. Here k is in the reciprocal axes of the conventional cell."]}, "run_times": {"relaxation_and_ground_state": ["The learned potential PET-MAD, first guess at the structure, which DFT may not use (16 atoms): 11 s on 4 vCPUs (AMD EPYC).", "Our DFT code, r²SCAN single point, 2 runs (16 atoms): 14 s (24 k-points) and 30 s (36 k-points, spin-polarised) on 4 vCPUs (Intel Xeon).", "Our DFT code, r²SCAN single point (16 atoms, 150 k-points): 13 s on 16 vCPUs (Intel Xeon).", "Our DFT code, r²SCAN relaxation (16 atoms, 36 k-points, 6 steps): 15 s on 16 vCPUs (Intel Xeon).", "Our DFT code, r²SCAN single point with band energies (16 atoms, 36 k-points, bands at 106 k-points): 20 s on 16 vCPUs (Intel Xeon).", "Our DFT code, r²SCAN single point with band energies (16 atoms, 36 k-points, bands at 29 k-points): 25 s on 4 vCPUs (Intel Xeon).", "Our DFT code, r²SCAN+SOC single point with band energies, 2 runs (16 atoms, 24 k-points): 20 s (bands at 11 k-points) and 24 s (with a search for the band edges over many further k-points) on 16 vCPUs (Intel Xeon).", "Together these used 30 vCPU-minutes."]}}